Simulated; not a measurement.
{"formula": "CsNa2LaCl6", "space_group": "R3", "property": "relaxed structure and formation energy", "method": {"name": "r²SCAN+rVV10", "program": "dft"}, "notes": ["A learned potential took the relaxation's first steps, and DFT finished it. No distortion of lower symmetry was looked for, except any that an order of spins or orbitals brings, so the crystal may be unstable against one.", "The hull is built from a list of measured and predicted phases of these elements, in the same method. Most of those were relaxed by a learned potential and then loosely by DFT, which in a few left the potential's cell as it was.", "A label such as Na1 counts that element's sites, in the structure's order.", "The formation energy is relative to bcc Cs, bcc Na, double hcp La and Cl₂ molecules.", "Our list of phases has no other structure of this formula, so none was compared.", "The gap of a halide in r²SCAN+rVV10 is typically 25 to 35% too narrow, by our tests."], "structure": {"cell": {"a": 7.27, "c": 19.415}, "sites": [["Cs", "3a", 0, 0, 0], ["Na", "3a", 0, 0, 0.2224], ["Na", "3a", 0, 0, 0.7378], ["La", "3a", 0, 0, 0.5387], ["Cl", "9b", 0.0167, 0.3343, 0.8101], ["Cl", "9b", 0.1281, 0.7814, 0.3043]], "relaxed_in": "r²SCAN+rVV10", "before_relaxation": {"source": "a calculated one from the Alexandria database", "space_group": "R3", "cell": {"a": 7.425, "c": 20.28}, "sites": [["Cs", "3a", 0, 0, 0], ["Na", "3a", 0, 0, 0.2131], ["Na", "3a", 0, 0, 0.7286], ["La", "3a", 0, 0, 0.53], ["Cl", "9b", 0.0043, 0.3348, 0.8], ["Cl", "9b", 0.1191, 0.7663, 0.2909]]}}, "values": {"formation_energy_eV_per_atom": -2.431, "energy_above_hull_meV_per_atom": 61, "cohesive_energy_eV_per_atom": 3.95, "band_gap_eV": 4.98, "gap_is_direct": true, "least_direct_gap_eV": 4.98, "density_g_per_cm3": 2.97, "volume_Å3_per_atom": 29.62, "magnetic_order": "none", "dimensions_of_bonding": 3, "is_polar": true, "nearest_neighbours_Å": {"Na–Cl": 2.72, "La–Cl": 2.8, "Cs–Cl": 3.35}, "neighbours": {"Cs": "9 Cl (3 at 3.35, 3 at 3.65 and 3 at 4.00 Å) [3 more Cl at 4.38 Å]", "Na1": "6 Cl (3 at 2.72 and 3 at 2.82 Å) [NaCl₆ octahedron, angles 79 to 101°]", "Na2": "6 Cl (3 at 2.76 and 3 at 2.82 Å) [NaCl₆ octahedron, angles 78 to 103°]", "La": "6 Cl (3 at 2.80 and 3 at 2.81 Å)", "Cl1": "2 Na at 2.76 and 2.82 Å, 1 La at 2.81 Å and 1 Cs at 3.65 Å", "Cl2": "2 Na at 2.72 and 2.82 Å, 1 La at 2.80 Å and 2 Cs at 3.35 and 4.00 Å"}, "shortest_distances_of_other_pairs_Å": {"Na–La": 3.87}, "lowest_mixture_of_other_formulas": [{"formula": "NaCl", "space_group": "Fm-3m", "share_of_atoms": 0.4, "formation_energy_eV_per_atom": -2.147, "structure_is_from": "the Materials Project"}, {"formula": "Cs2LaCl5", "space_group": "Pnma", "share_of_atoms": 0.4, "formation_energy_eV_per_atom": -2.646, "structure_is_from": "the Materials Project"}, {"formula": "LaCl3", "space_group": "P6_3/m", "share_of_atoms": 0.2, "formation_energy_eV_per_atom": -2.871, "structure_is_from": "the Materials Project"}], "energy_above_that_mixture_meV_per_atom": 61}, "notes_on_the_results": {"notes": ["Through its 6 Cl, Na1 shares edges with 3 La, and corners with 6 Na (Na–Cl–Na 134 to 164°). Through its 6 Cl, Na2 shares a face with 1 La, and corners with 6 Na (Na–Cl–Na 134 to 164°) and 3 La. Through its 6 Cl, La shares a face with 1 Na, edges with 3 Na, and corners with 3 Na. That count leaves out Cs.", "No moments survive from a start with parallel spins.", "The band gap is direct, at a point near k = (0, 0.28, 0.72). The conduction bands are as low at the zone-boundary point k = (0, 0, 1.5), to within 0.01 eV. Here k is in the reciprocal axes of the conventional cell."], "on_the_method": {"known_error": "On compounds with a large volume per atom in our tests, it missed measured formation enthalpies by 0.06 eV per atom and volumes by 1.7% on average. Its competing phases and elements may have used any of our builds. Put on one zero, their energies agreed within 0.13 meV per atom in nine of ten, but about one magnetic run in fifty ended in another state."}}, "run_times": {"relaxation_and_ground_state": ["The learned potential PET-MAD, first guess at the structure, which DFT may not use (10 atoms): 12 s on 4 vCPUs (AMD EPYC).", "r²SCAN+rVV10 single point, 2 runs (10 atoms): 8 s (50 k-points, spin-polarised) and 17 s (5×5×5 k-mesh) on 4 vCPUs.", "r²SCAN+rVV10 relaxation (10 atoms, 50 k-points, 6 steps): 7 s on 16 vCPUs (Intel Xeon).", "r²SCAN+rVV10 single point with band energies (10 atoms, 50 k-points, bands at 42 k-points): 5 s on 16 vCPUs (AMD EPYC).", "r²SCAN+rVV10 single point with band energies (10 atoms, 50 k-points, bands at 22 k-points): 17 s on 4 vCPUs (Intel Xeon).", "Together these used 6.8 vCPU-minutes."]}}